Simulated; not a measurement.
{"formula": "CdSe", "space_group": "P6_3mc", "property": "phonon-limited carrier mobility", "of": {"carriers": "holes"}, "method": {"name": "Iterated Boltzmann equation with all phonons and electron–phonon matrix elements in PBEsol at the structure given, dipoles and quadrupoles included, on bands that our own script fitted to HSE06's, with spin–orbit coupling in the bands but not in the permittivities", "program": "ABINIT 10.8.3, and our DFT code for HSE06's bands", "known_error": "It leaves out defects, dopants and two-phonon scattering, and in our tests on ten mobilities it gave 0.7 to 3.2 times the measured value, and typically 1.7 times."}, "notes": ["The conductivity mass is the harmonic mean over three axes.", "Values without an axis are means over directions.", "The acoustic phonons' share is that of the resistivity's mean over directions, on the coarser mesh of wavevectors."], "caution": "The crystal's structure or ground state is in some doubt; see the notes after the results.", "values": {"drift_mobility_300K_cm2_per_V_s": 48, "drift_mobility_by_axis_300K_cm2_per_V_s": {"a": 52, "c": 40}, "weighted_mobility_300K_cm2_per_V_s": 44, "diffusion_coefficient_300K_cm2_per_s": 1.2, "momentum_relaxation_time_300K_fs": 26, "acoustic_branches_share_of_resistance_to_nearest_5_percent": 5, "conductivity_mass_300K_in_electron_masses": 0.94, "conductivity_mass_by_axis_300K_in_electron_masses": {"a": 0.89, "c": 1.1}, "density_of_states_mass_of_all_valleys_300K_in_electron_masses": 0.95, "effective_density_of_states_300K_1e19_per_cm3": 2.3, "modelled_seebeck_coefficient_at_1e18_per_cm3_300K_microvolt_per_K": 490, "modelled_highest_power_factor_300K_microwatt_per_cm_K2": 12, "electronic_permittivity": 6.3, "static_permittivity": 9.7, "highest_phonon_energy_meV": 25}, "structure": {"cell": {"a": 4.317, "c": 7.041}, "sites": [["Cd", "2b", "1/3", "2/3", 0], ["Se", "2b", "1/3", "2/3", 0.3759]], "relaxed_in": "r²SCAN+rVV10", "starting_structure": "a measured one from the Crystallography Open Database"}, "measured": ["The measured static permittivity is 10.16, along c (quoted by Planelles et al., arXiv:1611.00973, 2016).", "The measured static permittivity is 9.29, in the basal plane (quoted by Planelles et al., arXiv:1611.00973, 2016).", "The measured electronic permittivity is 6, along c (quoted by Mohr and Thomsen, arXiv:0802.3975, 2008).", "A static permittivity can change greatly with temperature where a phonon is soft."], "ground_state": {"method": "r²SCAN+rVV10", "program": "our DFT code", "energy_above_hull_meV_per_atom": 0, "magnetic_order": "none"}, "notes_on_the_results": {"notes": ["The holes lie in one valley at Γ.", "The permittivities are PBEsol's, with its gap widened by 1.05 eV, as much as HSE06 widens it between PBEsol's edges. 1/ε∞ − 1/ε₀, together with the polar phonons' energy, sets how strongly those of long wavelength scatter. At shorter wavelengths the scattering keeps more of PBEsol's own screening.", "The Seebeck coefficient and the power factor are from a model with these carriers alone, in which the conductivity is a power of the energy, fitted to the Boltzmann equation's solution. The power factor is the highest within the doping that the model covers, at about 7 × 10¹⁹ per cm³. The power factor is still rising there, but the model covers no higher doping. The model leaves out scattering by dopants, screening by their carriers, and phonon drag. In our tests on 19 samples of seven crystals, within the doping that it covers, it gave 0.3 to 1.4 times the measured Seebeck coefficients, and typically 0.8 times. It gave 1.2 to 6 times four measured power factors.", "With PBEsol's own bands (conductivity mass 1.1 mₑ) and electronic permittivity (8.1), the mobility would be about 1.2 times as high. With a third as many wavevectors for the carriers, the mobility is 3% higher. That is for the mean. The coarser mesh gives 54 in the basal plane and 40 along c.", "The remaining notes are on the crystal's structure and ground state.", "At its size, the gap in r²SCAN+rVV10 is typically 20 to 40% too narrow, by our tests, and can be under half the real one."]}, "run_times": {"this_property": ["ABINIT, PBEsol search for band valleys with its ground state (4 atoms, bands with spin–orbit coupling): 6.3 min on 32 vCPUs (AMD EPYC).", "ABINIT, PBEsol DFPT electron–phonon coupling with its ground state and iterative Boltzmann mobilities (4 atoms, 48-point q-mesh, k-meshes up to 50×50×26 near the band edge, bands with spin–orbit coupling): 46 min on 60 vCPUs (AMD EPYC)."]}}